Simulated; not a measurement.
{"formula": "La2Au2Zn", "space_group": "P4/mbm", "property": "orbital make-up of the electronic states", "method": {"name": "r²SCAN, with Löwdin's projections of the states", "program": "our DFT code", "known_error": "In our tests on 61 crystals, our DFT code and VASP agreed within 0.05 eV on a centre and 1 point on a share nine times in ten, but another choice of orbitals often changes a share by 10 to 60% of itself, and typically moves a centre by 0.1 eV, or by 0.3 for an early metal's d and 0.7 for a metal's p."}, "notes": ["Our DFT code projects the states on free atoms' orbitals, made orthogonal by Löwdin's method, and our own script averages over energy, so counts and shares are approximate.", "A shell's centre is the mean energy of the middle 80% of its filled states, over all its element's atoms, and its marks are the means around their 10% and 90% points. Its count includes its share of the bonds, so a formally empty shell has one too.", "In our tests against measurement (in arXiv:1505.05245 and arXiv:2007.11150), r²SCAN put the d states of Zn and Cd 1.6 to 3.2 eV too high.", "Energies are from the Fermi level, and states are counted down to −12 eV, or −17 for La 5d and Zn 3d. A shell may have gaps between its marks, so its centre is a mean and needn't be a level. Weight in a distant band can pull a mark far out, and the centre too.", "Densities of states are of both spins, and are converged to about 5%, except beside narrow peaks and in dips. Those at the Fermi level are averaged over about 0.1 eV, so beside a steep edge they take in its tail.", "The rest of the states lies in shells that aren't named, such as most elements' outer s, or in no orbital, as between the atoms. Most metals' empty p shells aren't projected on, so their neighbours' counts and shares take in part of that weight.", "The d shell of La is wide enough to take in part of the neighbours' states, so its weight in the filled states and at the Fermi level can be too high.", "The f shell of La is empty in the free atom, so its count is mixed in from other states, and its weight in the filled states and at the Fermi level depends much on the projection.", "These states are calculated without spin–orbit coupling, which would split Au 5d."], "structure": {"cell": {"a": 8.032, "c": 4.009}, "sites": [["La", "4g", 0.1755, 0.6755, 0], ["Au", "4h", 0.3721, 0.8721, 0.5], ["Zn", "2b", 0, 0, 0.5]], "relaxed_in": "r²SCAN", "starting_structure": "a calculated one from the Alexandria database"}, "values": {"filled_shells": {"La 5d": {"electrons_per_atom": 2.4, "centre_eV": -2.35, "lower_mark_eV": -5.7, "upper_mark_eV": -0.2}, "La 4f": {"electrons_per_atom": 0.2, "centre_eV": -2.18, "lower_mark_eV": -5.5, "upper_mark_eV": -0.1}, "Au 5d": {"electrons_per_atom": 9.5, "centre_eV": -5.18, "lower_mark_eV": -5.9, "upper_mark_eV": -4.4}, "Zn 3d": {"electrons_per_atom": 10.0, "centre_eV": -7.07, "lower_mark_eV": -7.1, "upper_mark_eV": -7.0}}, "states_at_the_fermi_level_per_eV_per_atom": 0.81, "mean_states_per_eV_per_atom_in_ranges_from_the_fermi_level": {"−1.5 to 0 eV": 0.52, "−0.3 to 0 eV": 0.71, "0 to 0.3 eV": 0.84, "0 to 1.5 eV": 0.8}, "shares_at_the_fermi_level_percent": {"La 5d": 59, "La 4f": 8, "Au 5d": 2, "the rest": 30}, "states_at_the_fermi_level_per_eV_per_atom_of_its_element": {"La 5d": 1.21, "La 4f": 0.16, "Au 5d": 0.05, "Zn 3d": 0.006}}, "ground_state": {"method": "r²SCAN", "program": "our DFT code", "energy_above_hull_meV_per_atom": 84, "magnetic_order": "none"}, "notes_on_the_results": {"notes": ["Within 1.5 eV of the Fermi level the density of states, per eV and atom and averaged over about 0.1 eV, is highest (1.05) at +0.90 eV. It stays above half of that from −0.88 to +1.38 eV. Within 1.5 eV of the Fermi level it is lowest (0.11) at the lower end of that range."]}, "run_times": {"this_property": ["Our DFT code, r²SCAN single point with density of states (10 atoms, 225 k-points, 1,024-point k-mesh for the density of states): 31 s on 16 vCPUs (Intel Xeon)."]}}